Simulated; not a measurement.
{"formula": "ZnS", "space_group": "P3m1", "property": "orbital make-up of the electronic states", "method": {"name": "r²SCAN, with Löwdin's projections of the states", "program": "our DFT code", "known_error": "In our tests on 61 crystals, our DFT code and VASP agreed within 0.05 eV on a centre and 1 point on a share nine times in ten, but another choice of orbitals often changes a share by 10 to 60% of itself, and typically moves a centre by 0.1 eV, or by 0.3 for an early metal's d and 0.7 for a metal's p."}, "notes": ["Our DFT code projects the states on free atoms' orbitals, made orthogonal by Löwdin's method, and our own script averages over energy, so counts and shares are approximate.", "A shell's centre is the mean energy of the middle 80% of its filled states, over all its element's atoms, and its marks are the means around their 10% and 90% points. Its count includes its share of the bonds, so a formally empty shell has one too.", "In our tests against measurement (in arXiv:1505.05245 and arXiv:2007.11150), r²SCAN put the d states of Zn and Cd 1.6 to 3.2 eV too high.", "Energies are from the valence-band top, and states are counted down to −17 eV. A shell may have gaps between its marks, so its centre is a mean and needn't be a level. Weight in a distant band can pull a mark far out, and the centre too.", "The shares of the highest filled and the lowest empty state are means over any states that are degenerate with them. Those within 0.3 eV can differ, since a flatter band nearby can outweigh that state.", "The remaining notes are on the crystal's structure and ground state.", "The gap in r²SCAN is typically 20 to 30% too narrow, by our tests."], "caution": "Some of these results are doubtful; see the notes after them.", "values": {"filled_shells": {"Zn 3d": {"electrons_per_atom": 10.0, "centre_eV": -6.13, "lower_mark_eV": -6.5, "upper_mark_eV": -5.2}, "S 3p": {"electrons_per_atom": 5.2, "centre_eV": -2.63, "lower_mark_eV": -5.8, "upper_mark_eV": -0.8}}, "shares_within_0.3_eV_of_the_valence_band_top_percent": {"S 3p": 88, "Zn 3d": 10, "the rest": 2}, "shares_within_0.3_eV_of_the_conduction_band_bottom_percent": {"S 3p": 5, "the rest": 95}, "shares_of_the_highest_filled_state_percent": {"S 3p": 89, "Zn 3d": 10, "the rest": 1}, "shares_of_the_lowest_empty_state_percent": {"the rest": 100}}, "structure": {"cell": {"a": 3.81, "c": 62.287}, "sites": [["Zn", "1a", 0, 0, 0], ["Zn", "1a", 0, 0, 0.1001], ["Zn", "1a", 0, 0, 0.2001], ["Zn", "1a", 0, 0, 0.3002], ["Zn", "1a", 0, 0, 0.45], ["Zn", "1a", 0, 0, 0.5501], ["Zn", "1a", 0, 0, 0.6502], ["Zn", "1a", 0, 0, 0.8], ["Zn", "1b", "1/3", "2/3", 0.05], ["Zn", "1b", "1/3", "2/3", 0.2501], ["Zn", "1b", "1/3", "2/3", 0.4001], ["Zn", "1b", "1/3", "2/3", 0.6001], ["Zn", "1b", "1/3", "2/3", 0.7501], ["Zn", "1b", "1/3", "2/3", 0.9], ["Zn", "1c", "2/3", "1/3", 0.1501], ["Zn", "1c", "2/3", "1/3", 0.3501], ["Zn", "1c", "2/3", "1/3", 0.5001], ["Zn", "1c", "2/3", "1/3", 0.7001], ["Zn", "1c", "2/3", "1/3", 0.85], ["Zn", "1c", "2/3", "1/3", 0.9501], ["S", "1a", 0, 0, 0.0626], ["S", "1a", 0, 0, 0.1627], ["S", "1a", 0, 0, 0.2627], ["S", "1a", 0, 0, 0.4126], ["S", "1a", 0, 0, 0.5126], ["S", "1a", 0, 0, 0.6127], ["S", "1a", 0, 0, 0.7626], ["S", "1a", 0, 0, 0.9625], ["S", "1b", "1/3", "2/3", 0.0125], ["S", "1b", "1/3", "2/3", 0.2126], ["S", "1b", "1/3", "2/3", 0.3626], ["S", "1b", "1/3", "2/3", 0.5626], ["S", "1b", "1/3", "2/3", 0.7126], ["S", "1b", "1/3", "2/3", 0.8625], ["S", "1c", "2/3", "1/3", 0.1126], ["S", "1c", "2/3", "1/3", 0.3127], ["S", "1c", "2/3", "1/3", 0.4625], ["S", "1c", "2/3", "1/3", 0.6626], ["S", "1c", "2/3", "1/3", 0.8125], ["S", "1c", "2/3", "1/3", 0.9126]], "relaxed_in": "r²SCAN", "starting_structure": "a calculated one from the Materials Project"}, "ground_state": {"method": "r²SCAN", "program": "our DFT code", "energy_above_hull_meV_per_atom": 0, "magnetic_order": "none"}, "notes_on_the_results": {"notes": ["The rest of the states lies in shells that aren't named, such as most elements' outer s, or in no orbital, as between the atoms. At the conduction-band bottom it is so large that the named shells are a poor description. Most metals' empty p shells aren't projected on, so their neighbours' counts and shares take in part of that weight."]}, "run_times": {"this_property": ["Our DFT code, r²SCAN single point with density of states (40 atoms, 192 k-points, 867-point k-mesh for the density of states): 4.3 min on 16 vCPUs (AMD EPYC)."]}}